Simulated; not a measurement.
{"material": "amorphous Hf₅₈La₂₁Ti₂₁ oxide", "nominal_atomic_percent": {"Hf": 20.03, "La": 7.25, "O": 65.46, "Ti": 7.25}, "how_its_cells_were_made": "The learned potential PET-MAD-S 1.6 cooled 6 melts of about 100 atoms (starting temperature 4100 to 4400 K) at 91 to 97 K/ps, with its pressure corrected to DFT's, to 45% of their starting temperature, and then to 300 K in a few ps. VASP, in r²SCAN+rVV10 without spin, then relaxed each glass's atoms and volume at 0 K. Springs kept the hot anions from pairing. So fast a quench leaves more disorder than a real glass has, and the composition may really crystallise or unmix.", "cell": "Number 5 of 6. One cell's values scatter about the glass's.", "atoms_in_the_cell": {"Hf": 20, "La": 6, "O": 63, "Ti": 7}, "structure": {"method": "A learned potential's quench, last relaxed in r²SCAN+rVV10 by our DFT code.", "cubic_cell_side_angstrom": 10.814, "positions_angstrom": {"Hf": [[0.55, 9.97, 1.38], [0.41, 6.39, 0.91], [0.25, 1.45, 4.22], [0.38, 7.01, 8.03], [7.44, 6.92, 7.6], [9.59, 4.16, 9.78], [9.87, 4.16, 6.53], [7.56, 5.2, 1.29], [2.95, 8.57, 10.63], [1.47, 5.05, 3.85], [2.85, 4.66, 6.73], [1.65, 10.46, 8.4], [0.12, 8.96, 5.18], [1.0, 3.06, 1.22], [8.32, 8.6, 1.99], [9.38, 1.15, 7.17], [2.84, 8.58, 3.22], [8.85, 1.5, 1.59], [9.05, 6.53, 4.38], [3.88, 6.03, 1.64]], "La": [[7.43, 10.56, 4.83], [8.78, 9.49, 9.54], [5.32, 6.38, 4.59], [4.96, 0.17, 1.84], [5.28, 10.32, 8.15], [6.21, 3.54, 7.1]], "O": [[10.32, 7.12, 5.85], [0.82, 9.44, 3.29], [0.75, 8.95, 7.27], [7.78, 6.64, 2.74], [9.26, 2.88, 8.2], [5.84, 5.94, 0.76], [2.08, 7.5, 1.45], [3.29, 0.67, 9.13], [3.11, 10.38, 6.78], [7.89, 2.19, 5.87], [4.68, 8.01, 6.36], [0.9, 4.8, 5.81], [0.27, 1.1, 2.01], [9.01, 4.54, 4.72], [6.33, 4.13, 4.75], [9.25, 10.38, 1.05], [3.72, 1.88, 2.99], [10.64, 5.08, 8.22], [7.53, 3.92, 10.31], [0.53, 4.55, 10.72], [4.4, 2.22, 5.66], [1.92, 0.74, 4.85], [7.0, 9.92, 2.65], [1.17, 9.81, 10.26], [2.29, 6.55, 7.26], [10.7, 6.14, 3.03], [2.74, 9.91, 1.49], [7.9, 10.81, 7.8], [9.19, 8.61, 3.94], [7.15, 1.08, 0.47], [6.29, 1.8, 3.58], [4.84, 4.66, 2.77], [8.98, 1.44, 3.58], [2.05, 4.85, 1.79], [8.11, 5.04, 7.31], [4.1, 10.06, 3.86], [5.56, 10.77, 5.96], [6.19, 6.13, 8.95], [3.91, 6.81, 10.5], [0.7, 3.22, 3.3], [9.91, 2.61, 0.31], [3.12, 4.15, 4.75], [7.94, 3.45, 2.21], [10.23, 8.2, 1.16], [4.71, 5.22, 6.61], [4.61, 7.72, 2.48], [5.63, 1.97, 8.85], [6.7, 8.54, 8.69], [4.81, 2.68, 0.36], [10.62, 2.38, 5.96], [9.21, 7.54, 8.35], [7.4, 7.13, 5.58], [10.64, 0.43, 8.49], [3.13, 3.47, 8.32], [4.87, 9.23, 10.57], [3.03, 8.82, 8.63], [2.11, 8.45, 5.15], [2.89, 6.51, 3.7], [2.25, 2.22, 0.07], [0.95, 7.18, 9.89], [7.41, 8.05, 0.31], [9.2, 5.73, 0.32], [9.98, 10.71, 5.56]], "Ti": [[6.4, 2.48, 10.42], [3.03, 8.28, 6.77], [5.81, 7.4, 10.22], [3.58, 2.35, 9.67], [7.61, 2.97, 4.14], [4.57, 3.09, 3.91], [3.76, 0.5, 5.25]]}}, "density": {"method": "The volume that VASP's r²SCAN+rVV10 gave after the learned potential's quench.", "known_error": "It was 4% from the measured density (root mean square) in 45 oxide glasses and dense films.", "g_per_cm3": 7.54}, "thermal_conductivity": {"method": "Calculated by the harmonic theory of Allen and Feldman, in r²SCAN+rVV10 without spin, by our plane-wave PAW DFT code. That relaxed the cell's atoms again at its volume, to 0.003 eV/Å, and found its force constants by perturbation theory, at 500 eV and Γ. They were interpolated to 4×4×4 wavevectors, with the long-ranged forces of the Born charges. A mode's diffusivity sums its couplings to the others by the heat flux, and we gave that sum's delta function a Gaussian's standard deviation of 1.1 meV, which is four spacings of the lower half of the modes. The modes have Bose–Einstein statistics, and the structure is frozen at every temperature. Anharmonicity, the long free paths of sound waves, any electrons' heat and a film's interfaces are left out.", "known_error": "It usually reads low, and it failed its check on films. For about 55 bulk oxide glasses at room temperature, it gave a median 0.8 of the measured value, and 0.65 to 1.1 for eight in ten. About a quarter of those were measured as diffusivities, which we multiplied by our own heat capacities. For 19 oxide and nitride films the median was 0.8 too, but that range was 0.5 to 1.6, and it predicted the changes between one laboratory's films no better than assuming none. In–Zn and In–Ga–Zn oxides read 0.45 to 0.75, and no oxide of Hf or Zr could be checked. Other temperatures are nearly unchecked, and the cold values can be much lower still, as Si₃N₄'s was at 100 K.", "cautions": ["Some of these results are doubtful; see the notes after them."], "at_300_k_w_per_m_k": 0.851, "along_x_y_and_z_at_300_k_w_per_m_k": [0.856, 0.812, 0.886], "by_temperature_w_per_m_k": {"100 K": 0.435, "150 K": 0.59, "200 K": 0.706, "250 K": 0.791, "300 K": 0.851, "400 K": 0.928, "500 K": 0.97, "600 K": 0.996}, "notes_on_the_results": {"cautions": ["In this cell, some interpolated modes away from Γ are imaginary, and are left out.", "In this cell, halving or doubling the Gaussian changes the value at 100 K by 15%."]}}, "dielectric_response": {"method": "Perturbation theory in r²SCAN+rVV10 by our DFT code, on a shifted 2×2×2 mesh, with the ions' part from the harmonic modes at Γ. One soft mode can dominate that part in a cell.", "known_error": "These weren't themselves checked against measurements. In 356 oxide cells both constants were a median 2% above those of a method in VASP, whose static constant erred by about 25% against measured oxides. That one was 1.6 to 1.8 times too high for five of nine films with much La or Zr, and only 0.4 to 0.6 of the four highest measured constants, those of Nb₂O₅, SrTa₂O₆, LaLuO₃ and a bismuth borate.", "electronic_dielectric_constant": 4.39, "static_dielectric_constant": 21.4, "mean_born_charges_e": {"Hf": 5.06, "La": 4.24, "O": -2.52, "Ti": 4.57}}, "run_times": ["r²SCAN+rVV10 relaxation, perturbation theory with a field and Allen–Feldman sums in our DFT code (96 atoms): 918 s on 16 vCPUs (AMD EPYC)."]}